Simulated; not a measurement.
{"formula": "C18H28Br2", "space_group": "P-1", "property": "band gap under pressure", "method": {"name": "r²SCAN+rVV10, from cells of slightly less and more volume with the shape and atoms relaxed, at 0 K", "program": "dft", "known_error": "In our tests of r²SCAN on nine mostly stiff crystals without moments, the gap's dE/d ln V was on average 1.0 eV from the measured one and its dE/dP 7 meV per GPa, though a soft crystal's error per GPa can be many times that."}, "notes": ["Its molecules, chains or layers are only weakly bound to one another, so the modulus, and any slope per GPa, is rough.", "The remaining notes are on the crystal's structure and ground state.", "In a crystal of molecules, the gap in r²SCAN+rVV10 was typically 35 to 45% narrower than by G₀W₀ in our tests."], "caution": "Some of these results are doubtful; see the notes after them.", "values": {"gap_slope_with_pressure_meV_per_GPa": -52.1, "gap_slope_with_log_volume_eV": 0.6, "least_direct_gap_slope_with_log_volume_eV": 0.66, "hydrostatic_bulk_modulus_GPa": 11.6}, "structure": {"cell": {"a": 6.643, "b": 7.604, "c": 9.659, "alpha": 108.95, "beta": 99.37, "gamma": 108.21}, "sites": [["C", "2i", 0.0329, 0.0358, 0.3043], ["C", "2i", 0.0439, 0.5096, 0.8697], ["C", "2i", 0.1427, 0.0593, 0.8501], ["C", "2i", 0.1708, 0.5978, 0.1358], ["C", "2i", 0.2215, 0.6105, 0.0038], ["C", "2i", 0.2642, 0.1543, 0.3035], ["C", "2i", 0.3714, 0.1685, 0.84], ["C", "2i", 0.4345, 0.2324, 0.4582], ["C", "2i", 0.4526, 0.7248, 0.0053], ["H", "2i", 0.017, 0.8647, 0.6103], ["H", "2i", 0.0387, 0.9164, 0.3431], ["H", "2i", 0.0984, 0.1657, 0.9345], ["H", "2i", 0.1462, 0.9425, 0.8926], ["H", "2i", 0.2633, 0.2808, 0.2725], ["H", "2i", 0.3, 0.6729, 0.2443], ["H", "2i", 0.31, 0.0569, 0.2136], ["H", "2i", 0.3617, 0.2777, 0.7904], ["H", "2i", 0.3997, 0.3412, 0.5469], ["H", "2i", 0.4167, 0.0592, 0.759], ["H", "2i", 0.3966, 0.6938, 0.5433], ["H", "2i", 0.4287, 0.1077, 0.4927], ["H", "2i", 0.4464, 0.8344, 0.9554], ["H", "2i", 0.5039, 0.6203, 0.9249], ["Br", "2i", 0.0951, 0.5159, 0.6829]], "relaxed_in": "r²SCAN+rVV10", "starting_structure": "a measured one from the Crystallography Open Database"}, "ground_state": {"method": "r²SCAN+rVV10", "program": "dft", "energy_above_hull_meV_per_atom": 65, "band_gap_eV": 4.23, "magnetic_order": "none"}, "notes_on_the_results": {"notes": ["With 2% less and more volume (steps of 0.02 in ln V), and the shape and atoms relaxed, the pressure changes by +0.25 and −0.21 GPa, which is a bulk modulus of 11.6 GPa. Each 1% of volume changes a by 0.25%, b by 0.54% and c by 0.30%, and the angles too.", "The r²SCAN+rVV10 gap changes by −12 meV when squeezed and by +12 meV when stretched, so dE/d ln V is 0.60 eV and dE/dP is −52.1 meV per GPa.", "The least direct gap changes by −14 meV when squeezed and by +13 meV when stretched, so its dE/d ln V is 0.66 eV and its dE/dP is −56.8 meV per GPa.", "A slope of under 1 eV in the volume is within the method's error, so even its sign is unsure.", "The remaining notes are on the crystal's structure and ground state.", "Its volume ends 5% smaller than in the measured structure from which it began. The calculation leaves out thermal and zero-point expansion."]}, "run_times": {"this_property": ["r²SCAN+rVV10 relaxation in a fixed cell, 11 runs (48 atoms, 120 k-points): from 22 s (1 step) to 1.7 min (8 steps) on 16 vCPUs, summing to 7.4 min.", "r²SCAN+rVV10 single point with band energies, 3 runs (48 atoms, 36 k-points, bands at 78 k-points): 11 to 31 s each on 16 vCPUs, summing to 72 s.", "Together these used 2.3 vCPU-hours."]}}